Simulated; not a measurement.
{"formula": "KNiScCl6", "space_group": "P312", "property": "band gap", "method": {"name": "HSE06, without phonons or spin–orbit coupling", "program": "dft", "known_error": "In our tests on 44 magnetic insulators of 3d metals, HSE06 missed the measured gap, mostly an edge of absorption, by 0.7 eV on average, and was usually too wide."}, "notes": ["The least direct gap is taken within one spin.", "HSE06's band edges were sought on its k-mesh, at points where the ground state's bands lie at or near their edges, and where its own levels pointed to a narrower gap. So a place that symmetry doesn't fix is usually taken from those bands, and is only rough.", "Excitations within a partly filled d shell can absorb light far below this gap.", "Coordinates of k are in the reciprocal axes of the conventional cell.", "The remaining notes are on the crystal's structure and ground state.", "r²SCAN+U+rVV10 can choose the wrong magnetic order, or give one to a crystal that really has none."], "caution": "The crystal's structure or ground state is in some doubt; see the notes after the results.", "structure": {"cell": {"a": 6.343, "c": 6.8}, "sites": [["K", "1a", 0, 0, 0], ["Ni", "1d", "1/3", "2/3", 0.5], ["Sc", "1f", "2/3", "1/3", 0.5], ["Cl", "6l", 0.0085, 0.3721, 0.7058]], "relaxed_in": "r²SCAN+U+rVV10 (U = 2.4 eV on Ni)", "starting_structure": "a calculated one from the Alexandria database"}, "values": {"band_gap_eV": 4.58, "gap_type": "between opposite spins", "valence_top_at": "near k = (0, 0, 0.28)", "conduction_bottom_at": "near k = (0.66, −0.33, 0.37)", "least_direct_gap_eV": 4.91, "least_direct_gap_at": "M", "sizes_of_the_largest_moments_within_atomic_spheres_μB": {"Ni": 1.7}}, "ground_state": {"method": "r²SCAN+U+rVV10", "program": "dft", "energy_above_hull_meV_per_atom": 18, "band_gap_eV": 3.52, "magnetic_order": "ferromagnetic", "kind_of_order_is_decided_in_this_method": false}, "notes_on_the_results": {"notes": ["The valence top is in the majority spin, and the conduction bottom in the other.", "The remaining notes are on the crystal's structure and ground state.", "The magnetic order is undecided, since the lowest states are too close to rank with confidence."]}, "run_times": {"this_property": ["HSE06 single point with band energies (9 atoms, 3×3×3 k-mesh, bands at 7 k-points, spin-polarised): 57 s on 16 vCPUs (Intel Xeon)."]}}